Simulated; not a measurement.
{"formula": "MgSb2Te4", "space_group": "R-3m", "property": "Seebeck coefficient against doping and temperature", "of": {"carriers": "holes"}, "method": {"name": "Boltzmann equation at a constant relaxation time, on r²SCAN's bands with spin–orbit coupling and without rVV10", "program": "The DFT code and BoltzTraP2 26.3.1", "known_error": "In our tests on 18 doped crystals with gaps under 1 eV in r²SCAN, it missed 76 measured coefficients by 24 μV/K in the median, and nine in ten by under 100. Our checks add no k-points between the lines that a note describes, so a value can occasionally be off by several times what they show, above all where many bands cross near an edge, as in a supercell."}, "notes": ["The undoped values hang on the gap, and the coefficient above all on the assumption that electrons and holes have the same relaxation time. At 300 K they hold only for a perfect crystal, since a real one's defects can outnumber so few carriers.", "Each mass is that of one parabolic band with as many holes and the same conductivity or Seebeck coefficient. Those are of the holes alone, and count the undoped crystal's own among them.", "The values without an axis are for grains of all orientations side by side.", "While one sign of carrier conducts, the coefficient depends on how the relaxation time changes with energy, and not on its length. The second set of values has scattering in proportion to the density of states, which in doped crystals missed measurements by more, nearly always falling short, and sometimes had the wrong sign.", "Doping only moves the Fermi level in the static crystal's bands, which is crude at 10²¹ per cm³. Phonon drag and polarons are left out, and whether the crystal can be so doped or so heated isn't calculated.", "The remaining notes are on the crystal's structure and ground state.", "The ground state's two gaps alone don't show whether spin–orbit coupling has inverted the bands.", "Without spin–orbit coupling, a narrow gap in r²SCAN+rVV10 of a compound of Sb, Te, Hg or Tl can be too wide as well as too narrow.", "With spin–orbit coupling a gap in r²SCAN+rVV10 is usually too narrow, unless the bands are inverted, so it needn't be nearer the real one than the gap without."], "caution": "Some of these results are doubtful; see the notes after them.", "values": {"net_doping_per_cm3": [1e+18, 1e+19, 1e+20, 1e+21], "seebeck_coefficient_microvolt_per_K": {"300 K": [338, 168, 72, 64], "600 K": [207, 279, 138, 115], "900 K": [-107, 163, 211, 147]}, "seebeck_coefficient_with_scattering_by_density_of_states_microvolt_per_K": {"300 K": [259, 89, 2, 24], "600 K": [104, 173, 37, 36], "900 K": [-56, 91, 80, 49]}, "seebeck_coefficient_by_axis_microvolt_per_K": {"a": {"300 K": [340, 171, 80, 57], "600 K": [183, 288, 149, 106], "900 K": [-102, 169, 218, 139]}, "c": {"300 K": [334, 159, 43, 130], "600 K": [298, 248, 90, 176], "900 K": [-129, 141, 177, 197]}}, "conductivity_over_relaxation_time_1e18_per_ohm_m_s": {"300 K": [0.08, 0.71, 4.7, 22], "600 K": [0.088, 0.53, 4.0, 25], "900 K": [0.52, 0.62, 3.5, 28]}, "conductivity_over_relaxation_time_by_axis_1e18_per_ohm_m_s": {"a": {"300 K": [0.088, 0.78, 5.5, 29], "600 K": [0.11, 0.61, 4.9, 33], "900 K": [0.64, 0.75, 4.4, 35]}, "c": {"300 K": [0.065, 0.57, 3.0, 6.4], "600 K": [0.055, 0.37, 2.2, 9.7], "900 K": [0.28, 0.35, 1.8, 13]}}, "undoped_seebeck_coefficient_microvolt_per_K": {"300 K": -205, "600 K": -136, "900 K": -144}, "undoped_seebeck_coefficient_with_scattering_by_density_of_states_microvolt_per_K": {"300 K": -320, "600 K": -146, "900 K": -76}, "undoped_seebeck_coefficient_by_axis_microvolt_per_K": {"a": {"300 K": -290, "600 K": -167, "900 K": -139}, "c": {"300 K": 307, "600 K": 36, "900 K": -170}}, "undoped_conductivity_over_relaxation_time_1e18_per_ohm_m_s": {"300 K": 0.00089, "600 K": 0.077, "900 K": 0.53}, "undoped_conductivity_over_relaxation_time_by_axis_1e18_per_ohm_m_s": {"a": {"300 K": 0.0011, "600 K": 0.098, "900 K": 0.65}, "c": {"300 K": 0.00038, "600 K": 0.035, "900 K": 0.28}}, "undoped_carriers_of_each_sign_per_cm3": {"300 K": 3900000000000000.0, "600 K": 5.3e+17, "900 K": 4.9e+18}, "fermi_level_below_the_valence_band_top_eV": {"300 K": [-0.03, 0.04, 0.17, 0.43], "600 K": [-0.13, -0.02, 0.14, 0.41], "900 K": [-0.16, -0.1, 0.09, 0.39]}, "conductivity_mass_in_electron_masses": {"300 K": [0.35, 0.4, 0.6, 1.3], "600 K": [0.51, 0.53, 0.71, 1.1], "900 K": [0.68, 0.69, 0.81, 1.0]}, "seebeck_mass_in_electron_masses": {"300 K": [0.3, 0.33, 0.54, 2.2], "600 K": [0.43, 0.45, 0.58, 2.1], "900 K": [0.63, 0.64, 0.78, 2.0]}, "highest_power_factor_over_relaxation_time_1e10_W_per_m_K2_s": {"300 K": 8.9, "600 K": 33, "900 K": 60}, "doping_at_that_power_factor_per_cm3": {"300 K": 1e+21, "600 K": 1e+21, "900 K": 1e+21}, "seebeck_coefficient_at_that_power_factor_microvolt_per_K": {"300 K": 64, "600 K": 115, "900 K": 147}, "with_a_coefficient_of_at_least_100_microvolt_per_K": {"highest_power_factor_over_relaxation_time_1e10_W_per_m_K2_s": {"300 K": 2.4}, "doping_at_that_power_factor_per_cm3": {"300 K": 4e+19}, "seebeck_coefficient_at_that_power_factor_microvolt_per_K": {"300 K": 100}}, "gap_of_these_bands_eV": 0.34}, "structure": {"cell": {"a": 4.28, "c": 41.26}, "sites": [["Mg", "3a", 0, 0, 0], ["Sb", "6c", 0, 0, 0.4224], ["Te", "6c", 0, 0, 0.1295], ["Te", "6c", 0, 0, 0.2936]], "relaxed_in": "r²SCAN+rVV10", "starting_structure": "a calculated one from the Alexandria database"}, "ground_state": {"method": "r²SCAN+rVV10", "program": "dft", "energy_above_hull_meV_per_atom": 14, "magnetic_order": "none"}, "notes_on_the_results": {"notes": ["The undoped crystal's own electrons and holes change the coefficient by 10 μV/K or more up to 10¹⁸ per cm³ at 600 K and up to 10¹⁹ at 900 K, and the second set's often at heavier doping and lower temperature too. Those values, of which some even have their sign reversed, hang on the gap, and on giving electrons and holes the same relaxation time. r²SCAN usually makes a gap too narrow. HSE06 gives these bands a gap of 0.48 eV.", "The bands have a gap of 0.34 eV, against a gap of 0.62 eV without spin–orbit coupling.", "The sums count the calculated bands' states within 1.2 eV of the band edges, with BoltzTraP2's limit on the Fermi function's argument (fd._FD_XMAX) set to 60. For the second set, our script finds the mean squared velocity at each energy in bins of 0.005 meV, on up to eight randomly shifted k-meshes.", "BoltzTraP2 interpolated the bands from 1,444 k-points that symmetry leaves distinct, and misses further points near the edges by about 1 meV. The crystal's lattice planes lie up to 13.8 Å apart, so each k-point near a band edge was put on a line of 16 across the zone, at right angles to those planes. As a check, the sums were repeated with lines of half as many, and with a Fourier series that is smoother from one line to the next, each time with other random shifts. That changes the given tables of Seebeck coefficients and conductivities by 1% or less, with a coefficient's size taken as at least 86 μV/K and at most 500.", "The highest power factor is sought among the dopings of 10¹⁷ to 10²¹ per cm³ that give the coefficient the carriers' own sign, and leave the Fermi level within 0.5 eV of the gap. At 300, 600 and 900 K it is still rising at one of those limits. At 300 K its coefficient is under 100 μV/K in size, so the carriers' own conduction of heat would leave a poor thermoelectric."]}, "run_times": {"this_property": ["r²SCAN single point, 2 runs (7 atoms): 5 s (49 k-points) and 8 s (196 k-points) on 4 vCPUs (AMD EPYC).", "r²SCAN single point with band energies, 3 runs (7 atoms, 121 k-points): from 10 s (bands at 19 k-points) to 15 s (bands at 88 k-points) on 4 vCPUs (AMD EPYC), summing to 36 s.", "r²SCAN+SOC single point with band energies, 4 runs (7 atoms, 100 k-points): from 5 s (bands at 24 k-points) to 26 s (bands at 63 k-points) on 16 vCPUs, summing to 63 s.", "r²SCAN+SOC single point with band energies, 6 runs (7 atoms, 100 k-points): from 3.0 min (bands at 213 k-points) to 4.4 min (bands at 212 k-points) on 4 vCPUs (Intel Xeon), summing to 22 min.", "BoltzTraP2, band interpolation and Boltzmann transport, 3 runs (7 atoms, 10 bands): from 32 s (732 irreducible k-points) to 36 s (1,444 irreducible k-points) on 4 vCPUs (AMD EPYC), summing to 1.7 min.", "Together these used 1.9 vCPU-hours."]}}